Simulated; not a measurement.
{"material": "amorphous SiO₂/largely crystalline HfO₂ with an oxide layer of Al, at 10.9×10¹⁴ cations/cm²", "family": "thinner and thicker dipole layers between amorphous silica and largely crystalline hafnia", "design": {"dopant": "Al", "codopant": null, "share": 50, "cations": 12}, "added_cations_1e14_per_cm2": {"Al": 10.88}, "method": "Learned potentials made this structure. NEP89 quenched the two films, and PET-MAD relaxed them, and then, with every mass set to 25 u, melted the middle of the stack at 5000 K, held it at 3200 K for 4.5 ps, cooled it to 1400 K in 9 ps and then to 100 K, and relaxed it. r²SCAN at 500 eV (PAW, Γ point, dipole correction) then relaxed it for up to 12 steps, towards 0.12 eV/Å. Atoms tagged 0 stayed where the potentials put them, and those tagged 2 moved as one body. The undoped stacks' and crystalline oxides' values were calculated beforehand in the DFT code, with the same PAW files. A threshold shift is the vacuum step of a blank, which is the same stack with a layer of HfO₂, less this stack's. The blank's layer has as many cations as this one. What HSE06 adds to the blank is taken from a blank with eight. No cell was tested for whether bonds still join the silica to the hafnia.", "check_against_measurements": "At this dose the method failed its check. With La, Al and Y, mean shifts from the blank were 0.37 V off, where predicting no shift gives 0.29, though the three came out in the measured order. From the stack with no layer, which wasn't the check's zero, they were 0.20 V off. The measured values were interpolated or scaled from other doses, and the other elements and quantities are unchecked at this one. Measured with Al alone, in other stacks: +40 mV for each 10¹⁴/cm² (Suarez-Segovia et al., IEEE Electron Device Letters), and +0.12 V for 0.56 nm of its oxide (Zheng et al., IEEE Transactions on Electron Devices, 2022).", "limits": "There is no silicon channel, gate metal or fixed charge, and the layer was put at the interface by hand. The potentials have no explicit long-range electrostatics. PET-MAD's energies favour large dipoles more than r²SCAN's do, so it probably exaggerates differences between layers. The slab's free faces can set its gap. The melt's height is fixed by an assumed volume for each oxide, which the added thickness mostly repeats.", "note": "This is one small glass. Its step scatters from glass to glass by 0.6 to 1.2 V, depending on the layer, so only the mean of many is a prediction. A state's shares are as the DFT code divides it among the atoms, and another division would give other shares.", "zero_of_the_shifts": "The blank only adds HfO₂ to HfO₂, which should shift nothing, yet its vacuum step lies 0.41 ± 0.05 V from that of the stack with no layer, for an unknown cause. So the zero of these shifts is unsure by about that much, and those from the blank were mostly more negative than the measured ones.", "threshold_shift_of_all_cells_V": {"mean": 0.295, "standard_error": 0.088, "cells": 125, "mean_from_the_stack_with_no_layer": 0.718}, "r2SCAN": {"vacuum_step_hafnia_less_silica_eV": -2.205, "slab_gap_eV": 4.06, "highest_filled_state_shares": {"Si": 0.04, "O": 0.95, "Hf": 0.0, "Al": 0.01}, "lowest_empty_state_shares": {"Si": 0.0, "O": 0.4, "Hf": 0.6, "Al": 0.0}, "threshold_shift_V": 0.89, "largest_force_left_eV_per_angstrom": 1.475, "dopants": {"Al": {"effective_coordination_number": 4.17, "oxygen_bond_angstrom": 1.784, "share_of_its_oxygens_on_Si": 0.39, "share_of_its_oxygens_on_Hf": 0.52}}, "Si_O_Si_bridges": 43, "oxygens_on_one_Si": 11, "O_O_bonds": 0}, "structure_from_the_learned_potentials": {"cell_angstrom": [10.5, 10.5, 29.0], "elements": "Si Si Si Si O Si O O O O O O O O Si O Si O O O O Si Si O Si O Si Si O Si O Si O O Si O O Si Si O Si O O O Si O Si O O O O O O O O Si O O O Si O O O O O O Si O O O Si O O O O Hf Hf Hf O O Hf O Hf O Hf O O Hf O O Hf Hf O O Hf Hf O O Hf Hf O O O O Hf O O Hf O Hf O O Hf O O O O O O O Hf O O O O Hf Hf O O O O O Hf Hf O O O O O O O O Hf Hf O O Al Al O Al O O O O O O Al Al Al O Al Al O O O Al O Al Al Al O O O O", "tags": "101101010100101010011001100100000010100100011100110111110010110101011110122222222111122111122121111111221112212121212212111211212211122212122222111111111111111111111111111111", "positions_angstrom": [[5.129, 9.93, 11.68], [0.029, 0.477, 6.089], [2.159, 1.402, 12.628], [1.792, 2.216, 9.777], [0.359, 4.674, 5.45], [9.309, 2.616, 10.846], [9.82, 3.483, 7.472], [8.703, 1.299, 11.574], [0.684, 6.24, 7.66], [5.349, 0.955, 12.231], [0.181, 1.954, 5.438], [3.672, 9.9, 7.741], [0.028, 7.57, 9.838], [10.15, 7.222, 5.461], [4.252, 3.856, 9.387], [7.643, 7.976, 5.539], [10.328, 6.155, 9.066], [6.54, 6.491, 7.337], [8.519, 3.264, 5.169], [4.41, 10.076, 10.233], [2.324, 10.484, 13.446], [5.299, 6.483, 8.349], [2.772, 0.63, 7.14], [3.379, 2.432, 12.849], [8.01, 1.08, 14.526], [7.267, 3.893, 7.391], [9.726, 9.904, 8.61], [4.789, 2.484, 12.029], [4.418, 3.445, 7.84], [9.18, 8.419, 5.966], [9.658, 9.838, 5.29], [4.358, 3.107, 6.27], [4.987, 6.878, 5.258], [2.139, 1.494, 8.368], [10.114, 5.232, 11.867], [1.559, 10.446, 6.298], [6.618, 9.366, 11.537], [0.732, 6.16, 6.03], [6.57, 6.749, 5.749], [5.181, 7.972, 8.965], [3.713, 6.039, 5.921], [9.44, 8.628, 7.585], [3.912, 6.239, 7.525], [4.886, 2.789, 10.432], [3.969, 9.042, 9.081], [1.59, 8.581, 11.849], [8.556, 4.02, 8.346], [9.779, 0.637, 7.534], [4.2, 8.946, 12.598], [0.717, 5.353, 13.039], [2.232, 6.563, 5.528], [0.217, 2.418, 10.048], [5.093, 5.29, 9.486], [7.428, 0.999, 16.114], [8.302, 3.131, 9.662], [1.229, 8.579, 10.248], [7.074, 5.351, 5.098], [8.817, 5.601, 8.669], [8.985, 6.366, 12.192], [9.993, 3.36, 5.861], [0.248, 5.218, 10.346], [2.185, 1.21, 11.014], [3.708, 4.437, 5.573], [0.574, 9.914, 9.549], [3.584, 1.677, 6.181], [9.401, 3.764, 11.975], [7.146, 3.866, 5.767], [2.642, 3.64, 9.738], [2.617, 8.246, 9.495], [8.434, 9.983, 9.522], [2.635, 8.91, 13.101], [5.812, 2.971, 5.536], [1.393, 2.015, 16.327], [0.877, 6.778, 23.849], [7.88, 6.778, 23.842], [4.38, 0.159, 22.371], [6.129, 2.824, 23.472], [7.879, 0.161, 22.373], [6.129, 4.294, 22.079], [9.632, 6.823, 21.886], [9.628, 2.823, 23.478], [2.886, 7.12, 17.541], [4.486, 8.477, 17.415], [7.926, 2.812, 19.853], [2.54, 9.93, 19.6], [6.131, 6.822, 21.886], [9.63, 4.295, 22.088], [4.739, 3.729, 17.588], [1.22, 8.198, 19.722], [4.347, 5.814, 20.284], [7.888, 9.269, 18.609], [7.88, 5.409, 22.369], [7.875, 3.971, 23.899], [0.991, 5.644, 20.25], [0.88, 5.411, 22.374], [7.934, 4.261, 18.359], [4.56, 2.945, 19.626], [9.855, 5.246, 18.2], [0.697, 3.957, 17.422], [2.58, 2.847, 19.991], [5.476, 4.303, 15.731], [9.325, 2.795, 17.598], [2.626, 1.575, 21.889], [2.628, 9.547, 22.088], [9.632, 1.6, 19.768], [9.367, 0.251, 18.19], [0.866, 2.098, 13.249], [0.877, 0.161, 22.374], [6.131, 1.572, 21.889], [6.23, 6.63, 19.796], [2.626, 6.826, 21.891], [0.783, 0.337, 20.326], [4.379, 5.41, 22.37], [5.989, 5.032, 18.489], [4.381, 6.776, 23.844], [4.279, 1.807, 16.659], [9.628, 9.546, 22.083], [4.38, 3.969, 23.897], [4.326, 0.344, 20.332], [6.13, 9.544, 22.082], [6.116, 1.537, 19.773], [7.87, 0.278, 20.244], [7.992, 5.511, 20.071], [0.879, 1.529, 23.849], [9.494, 7.846, 18.048], [9.835, 6.84, 19.723], [2.629, 2.823, 23.474], [6.136, 0.033, 18.352], [7.878, 9.22, 23.899], [0.876, 9.221, 23.9], [2.491, 1.359, 18.759], [6.938, 7.513, 14.509], [2.627, 6.747, 19.58], [2.628, 8.074, 23.476], [4.38, 9.218, 23.898], [0.88, 3.972, 23.902], [7.629, 5.922, 16.821], [7.88, 1.529, 23.848], [3.909, 8.369, 19.487], [4.378, 1.527, 23.843], [2.629, 4.296, 22.085], [9.629, 1.574, 21.892], [6.13, 8.072, 23.472], [9.628, 8.073, 23.472], [6.209, 7.912, 18.28], [2.69, 4.081, 18.198], [6.378, 3.761, 14.182], [5.801, 0.872, 16.823], [1.702, 5.524, 15.862], [8.231, 6.544, 13.724], [5.52, 3.692, 12.735], [7.989, 8.862, 16.481], [6.404, 2.554, 17.837], [2.938, 9.875, 17.474], [0.603, 3.018, 19.423], [7.634, 10.169, 13.923], [8.788, 7.244, 16.536], [0.412, 2.341, 14.853], [6.871, 9.128, 15.136], [7.457, 2.439, 14.035], [9.034, 1.257, 16.84], [7.89, 10.387, 11.055], [9.58, 1.175, 15.134], [7.288, 5.194, 14.264], [2.498, 7.924, 14.394], [2.715, 1.088, 17.034], [7.995, 7.978, 20.099], [6.287, 6.03, 15.576], [0.367, 5.469, 14.712], [2.89, 6.806, 15.74], [9.578, 6.706, 15.006], [5.405, 9.764, 15.966], [10.379, 3.907, 15.442], [4.713, 6.93, 15.938]]}, "structure_after_r2SCAN": {"cell_angstrom": [10.5, 10.5, 29.0], "elements": "Si Si Si Si O Si O O O O O O O O Si O Si O O O O Si Si O Si O Si Si O Si O Si O O Si O O Si Si O Si O O O Si O Si O O O O O O O O Si O O O Si O O O O O O Si O O O Si O O O O Hf Hf Hf O O Hf O Hf O Hf O O Hf O O Hf Hf O O Hf Hf O O Hf Hf O O O O Hf O O Hf O Hf O O Hf O O O O O O O Hf O O O O Hf Hf O O O O O Hf Hf O O O O O O O O Hf Hf O O Al Al O Al O O O O O O Al Al Al O Al Al O O O Al O Al Al Al O O O O", "tags": "101101010100101010011001100100000010100100011100110111110010110101011110122222222111122111122121111111221112212121212212111211212211122212122222111111111111111111111111111111", "positions_angstrom": [[5.49, 9.822, 11.444], [0.029, 0.477, 6.089], [2.652, 1.344, 12.473], [1.96, 2.18, 9.799], [0.359, 4.674, 5.45], [9.558, 2.76, 10.906], [9.82, 3.483, 7.472], [9.048, 1.507, 11.915], [0.684, 6.24, 7.66], [6.289, 0.888, 11.683], [0.181, 1.954, 5.438], [3.672, 9.9, 7.741], [0.094, 7.551, 9.816], [10.15, 7.222, 5.461], [4.385, 3.828, 9.378], [7.643, 7.976, 5.539], [10.336, 6.166, 9.016], [6.54, 6.491, 7.337], [8.519, 3.264, 5.169], [4.659, 10.107, 10.095], [2.36, 10.523, 13.411], [5.299, 6.483, 8.349], [2.772, 0.63, 7.14], [4.185, 1.79, 12.686], [8.597, 1.48, 13.585], [7.267, 3.893, 7.391], [9.726, 9.904, 8.61], [5.392, 2.333, 11.716], [4.418, 3.445, 7.84], [9.18, 8.419, 5.966], [9.658, 9.838, 5.29], [4.358, 3.107, 6.27], [4.987, 6.878, 5.258], [2.139, 1.494, 8.368], [10.52, 5.347, 11.659], [1.559, 10.446, 6.298], [6.874, 9.057, 11.415], [0.732, 6.16, 6.03], [6.57, 6.749, 5.749], [5.24, 7.97, 8.942], [3.713, 6.039, 5.921], [9.44, 8.628, 7.585], [3.912, 6.239, 7.525], [5.182, 2.654, 10.158], [4.048, 9.05, 9.041], [1.686, 8.684, 11.734], [8.556, 4.02, 8.346], [9.779, 0.637, 7.534], [4.368, 9.214, 12.454], [1.246, 5.574, 12.659], [2.232, 6.563, 5.528], [0.403, 2.377, 10.142], [5.15, 5.288, 9.488], [7.934, 1.12, 15.347], [8.481, 3.145, 9.734], [1.296, 8.586, 10.144], [7.074, 5.351, 5.098], [8.817, 5.601, 8.669], [9.436, 6.528, 11.858], [9.993, 3.36, 5.861], [0.455, 5.132, 10.104], [2.471, 1.078, 10.898], [3.708, 4.437, 5.573], [0.662, 9.869, 9.396], [3.584, 1.677, 6.181], [9.757, 3.929, 11.988], [7.146, 3.866, 5.767], [2.833, 3.577, 9.881], [2.728, 8.247, 9.492], [8.66, 10.279, 9.757], [2.787, 9.018, 12.906], [5.812, 2.971, 5.536], [1.886, 2.362, 15.868], [1.454, 7.131, 23.295], [8.457, 7.131, 23.288], [4.957, 0.512, 21.818], [6.706, 3.177, 22.918], [8.456, 0.514, 21.819], [6.706, 4.647, 21.525], [10.208, 7.176, 21.332], [10.205, 3.176, 22.925], [3.424, 7.429, 17.105], [5.01, 8.839, 16.887], [8.468, 3.121, 19.282], [3.094, 10.287, 19.072], [6.707, 7.175, 21.332], [10.207, 4.648, 21.534], [5.274, 4.038, 17.094], [1.749, 8.523, 19.221], [4.92, 6.146, 19.746], [8.436, 9.606, 18.071], [8.457, 5.762, 21.815], [8.452, 4.324, 23.345], [1.568, 5.948, 19.704], [1.457, 5.764, 21.821], [8.491, 4.574, 17.8], [5.139, 3.258, 19.108], [10.375, 5.557, 17.681], [1.243, 4.274, 16.903], [3.136, 3.236, 19.458], [5.863, 4.689, 15.249], [9.827, 3.08, 17.012], [3.203, 1.928, 21.335], [3.205, 9.9, 21.534], [10.178, 1.91, 19.159], [9.853, 0.61, 17.554], [1.685, 2.534, 12.9], [1.454, 0.514, 21.821], [6.708, 1.924, 21.335], [6.806, 6.94, 19.237], [3.202, 7.179, 21.337], [1.32, 0.67, 19.762], [4.956, 5.763, 21.816], [6.543, 5.316, 17.97], [4.958, 7.129, 23.291], [4.803, 2.133, 16.143], [10.205, 9.899, 21.529], [4.957, 4.322, 23.343], [4.914, 0.675, 19.783], [6.707, 9.897, 21.528], [6.684, 1.863, 19.213], [8.443, 0.597, 19.691], [8.552, 5.826, 19.536], [1.456, 1.882, 23.296], [10.053, 8.154, 17.511], [10.4, 7.166, 19.173], [3.206, 3.176, 22.921], [6.706, 0.378, 17.771], [8.455, 9.573, 23.346], [1.453, 9.574, 23.346], [3.071, 1.716, 18.254], [7.52, 7.91, 14.182], [3.188, 7.1, 19.106], [3.205, 8.427, 22.922], [4.957, 9.571, 23.345], [1.456, 4.324, 23.348], [8.122, 6.236, 16.291], [8.456, 1.882, 23.294], [4.45, 8.737, 18.968], [4.955, 1.88, 23.29], [3.206, 4.649, 21.532], [10.206, 1.928, 21.338], [6.706, 8.425, 22.918], [10.205, 8.426, 22.918], [6.737, 8.241, 17.738], [3.256, 4.417, 17.716], [6.699, 4.111, 13.708], [6.37, 1.238, 16.231], [2.187, 5.704, 15.555], [8.667, 6.853, 13.32], [5.768, 3.757, 12.351], [8.583, 9.226, 15.998], [6.972, 2.843, 17.203], [3.446, 10.213, 16.954], [1.147, 3.333, 18.882], [8.118, 10.406, 13.244], [9.282, 7.571, 16.029], [0.926, 2.729, 14.39], [7.444, 9.579, 14.719], [7.823, 2.85, 13.678], [9.444, 1.572, 16.16], [8.006, 10.482, 11.393], [10.065, 1.562, 14.44], [7.521, 5.599, 13.666], [2.719, 7.948, 14.11], [3.235, 1.428, 16.524], [8.553, 8.295, 19.552], [6.73, 6.409, 15.087], [0.907, 5.817, 14.316], [3.386, 6.974, 15.398], [10.078, 6.998, 14.539], [5.893, 10.096, 15.445], [10.824, 4.254, 14.965], [5.179, 7.28, 15.435]]}, "run_times": ["melt and quench of 2 cells with the learned potential PET-MAD, 64 runs (174 atoms): 3,056 to 6,190 s each on 4 vCPUs (AMD EPYC).", "r²SCAN relaxation, 128 runs (174 atoms): 103 to 1,002 s each on 16 vCPUs (AMD EPYC, Intel Xeon).", "HSE06 single point, 4 runs (174 atoms): 357 to 930 s each on 16 vCPUs (AMD EPYC, Intel Xeon)."]}